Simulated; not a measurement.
{"formula": "CsCo2SbBr8", "space_group": "R-3", "property": "Mössbauer parameters", "of": {"nucleus": "121Sb"}, "method": {"name": "r²SCAN+rVV10", "program": "dft", "known_error": "In our tests its isomer shifts missed 16 measured ones by 0.5 mm/s on average, and its quadrupole couplings missed 83 measured ones of various elements, three of them Sb's, by 10% in the median."}, "notes": ["The parameters are for atoms at rest. Velocities are for the γ ray of 37.13 keV. They are calculated without the U, on the structure and in the magnetic order that r²SCAN+U+rVV10 gave. The coupling is eQVzz, for the ground level's tabulated quadrupole moment Q of −543 mb (Stone, IAEA, INDC(NDS)-0833, 2021).", "The hyperfine field rests on the calculated magnetic order, leaves out its orbital and dipolar parts, and isn't given as a value. At Sb in Pd₂MnSb it was 15% too large (Phys. Rev. C 13, OSTI 7362589).", "The isomer shift is against InSb, from the density at the nucleus by a straight line that is fitted to the measured shifts of 16 sites. In our tests that line put InSb itself at +0.47 mm/s, and not at zero. How well it ranks similar crystals hasn't been tested.", "Spin–orbit coupling is left out, which can move the gradients at and beside Sb. In our tests it moved some heavy elements' by next to nothing, and Bi's in Bi₂Se₃ by over half.", "The gradients are those of the magnetic state, whose order, uneven filling of the orbitals or slight distortion can give a site a gradient or an asymmetry that the structure's symmetry forbids.", "The remaining notes are on the crystal's structure and ground state.", "In our tests on five chlorides and bromides, the gap in r²SCAN with a U was up to 1.5 eV too narrow.", "With spin–orbit coupling a gap in r²SCAN+U+rVV10 is usually too narrow, so it needn't be nearer the real one than the gap without.", "r²SCAN+U+rVV10 can choose the wrong magnetic order, or give one to a crystal that really has none."], "caution": "The crystal's structure or ground state is in some doubt; see the notes after the results.", "values": {"sites": {"Sb": {"isomer_shift_mm_per_s": -9.56, "quadrupole_coupling_mm_per_s": 0.14, "Vzz_1e21_V_per_m2": -0.33, "asymmetry": 0, "Vzz_axis": "along c", "contact_hyperfine_field_T": null}}}, "structure": {"cell": {"a": 6.747, "c": 29.023}, "sites": [["Cs", "3a", 0, 0, 0], ["Co", "6c", 0, 0, 0.2491], ["Sb", "3b", 0, 0, 0.5], ["Br", "6c", 0, 0, 0.3298], ["Br", "18f", -0.0017, 0.3158, 0.8892]], "relaxed_in": "r²SCAN+U+rVV10 (U = 2.3 eV on Co)", "starting_structure": "a calculated one from the Alexandria database"}, "ground_state": {"method": "r²SCAN+U+rVV10", "program": "dft", "energy_above_hull_meV_per_atom": 66, "magnetic_order": "antiferromagnetic"}, "notes_on_the_results": {"notes": ["At Sb the calculation gives a contact hyperfine field of zero.", "By Löwdin's projections, Sb's valence shell holds 1.97 s and 2.11 p electrons, of which the p orbital along the axis of Vzz holds 0.71 electrons, and the two across it 0.70 each on average. These counts move charge from anions to cations, so they compare only between sites with like neighbours, and to about 0.03 electron. In our tests an imbalance of under 0.2 electron followed the gradient poorly. In a few test crystals an s electron was worth about −19 mm/s of shift, and a p electron +1.", "The remaining notes are on the crystal's structure and ground state.", "The electrons with a U may settle in several states, and this is the lowest that a search found in this cell."]}, "run_times": {"this_property": ["r²SCAN+rVV10 single point (12 atoms, 32 k-points, spin-polarised): 2.2 min on 4 vCPUs (Intel Xeon).", "r²SCAN+rVV10 single point, 2 runs (12 atoms, 108 k-points, spin-polarised): 68 to 69 s each on 16 vCPUs (Intel Xeon).", "r²SCAN+rVV10 single point with electric field gradients (12 atoms, 108 k-points, spin-polarised): 63 s on 16 vCPUs (Intel Xeon).", "Together these used 62 vCPU-minutes."]}}